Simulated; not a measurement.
{"formula": "DyMnO3", "space_group": "P6_3cm", "property": "Bader charges", "method": {"name": "r²SCAN+U (U = 1.7 eV on Mn), with Bader's analysis of the density", "program": "our DFT code", "known_error": "In our tests on ten compounds of lanthanides with 4f in the core, our DFT code's charge on the lanthanide was 0.03 to 0.08 e higher than VASP's, and no other element's differed by more."}, "notes": ["A Bader charge is not an oxidation state: in a salt it's usually smaller, and in an alloy it also counts how the atoms share the space.", "Our own script averages the atoms' charges, and gives any maximum of the density on a bond between two like atoms of a non-metal or metalloid to those atoms.", "The remaining notes are on the crystal's structure and ground state.", "Dy is calculated as trivalent, with its 4f electrons held in the core, so their moment and levels are left out. Its PAW file is pslibrary's, regenerated with an added f projector that was set by agreement with VASP.", "In our tests on oxides, the gap in r²SCAN with a U missed measured ones by 0.5 eV on average, and was about as often too wide as too narrow.", "r²SCAN+U can choose the wrong magnetic order, or give one to a crystal that really has none."], "caution": "The crystal's structure or ground state is in some doubt; see the notes after the results.", "structure": {"cell": {"a": 6.133, "c": 11.438}, "sites": [["Dy", "2a", 0, 0, 0], ["Dy", "4b", "1/3", "2/3", 0.0454], ["Mn", "6c", 0.3337, 0, 0.276], ["O", "2a", 0, 0, 0.2995], ["O", "4b", "1/3", "2/3", 0.2559], ["O", "6c", 0.3058, 0, 0.1127], ["O", "6c", 0.3602, 0, 0.439]], "relaxed_in": "r²SCAN+U (U = 1.7 eV on Mn)", "starting_structure": "a calculated one from the Materials Project"}, "values": {"mean_charges_e": {"Dy": 2.2, "Mn": 1.79, "O": -1.33}, "mean_basin_volumes_Å3": {"Dy": 12.9, "Mn": 9.3, "O": 13.3}}, "ground_state": {"method": "r²SCAN+U", "program": "our DFT code", "energy_above_hull_meV_per_atom": 0, "magnetic_order_without_4f_moments": "ferrimagnetic", "kind_of_order_is_decided_in_this_method": false}, "notes_on_the_results": {"notes": ["The remaining notes are on the crystal's structure and ground state.", "The magnetic order is undecided, since the lowest states are too close to rank with confidence.", "The gap depends on the order: in r²SCAN+U and on the same k-points, another state, with opposed spins and no net moment, has a gap that is 0.06 eV wider."]}, "run_times": {"this_property": ["Our DFT code, r²SCAN+U single point with Bader charges (30 atoms, 320 k-points, spin-polarised): 2.6 min on 16 vCPUs (AMD EPYC)."]}}